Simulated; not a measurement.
{"formula": "Ba6Y2PtRu3O18", "space_group": "P3m1", "property": "Mössbauer parameters", "of": {"nucleus": "99Ru"}, "method": {"name": "r²SCAN", "program": "dft", "known_error": "In our tests its isomer shifts missed 11 measured ones by 0.06 mm/s on average, of a range of 1.9."}, "notes": ["The parameters are for atoms at rest. Velocities are for the γ ray of 89.4 keV. The coupling is eQVzz, for the excited level's tabulated quadrupole moment Q of +231 mb (Stone, IAEA, INDC(NDS)-0833, 2021). A site's number counts its element's sites in the structure's order.", "The hyperfine field rests on the calculated magnetic order, leaves out its orbital and dipolar parts, which can be as large, and isn't given as a value. In our tests on two oxides, with parallel spins, it was 0.9 and 2.9 times the measured one.", "The isomer shift is against Ru metal, from the density at the nucleus by a straight line that is fitted to the measured shifts of 11 sites. Four of those are complex ions, which we calculated in salts of our own choice. We haven't compared this nucleus's calculated couplings with measured ones.", "Spin–orbit coupling is left out, which can move the gradients at and beside Pt. In our tests it moved some heavy elements' by next to nothing, and Bi's in Bi₂Se₃ by over half.", "The gradients are those of the magnetic state, whose order, uneven filling of the orbitals or slight distortion can give a site a gradient or an asymmetry that the structure's symmetry forbids.", "The gradient at Ru depends on how its open d shell is filled, which spin–orbit coupling, left out here, can change. In our tests on four salts of Fe with nearly degenerate d orbitals, the splittings were mostly 1.6 to 3 times too large.", "The remaining notes are on the crystal's structure and ground state.", "The magnetic orders were compared without spin–orbit coupling, which is strong on Ru, and can change which is lowest.", "r²SCAN can choose the wrong magnetic order, or give one to a crystal that really has none."], "caution": "The crystal's structure or ground state is in some doubt; see the notes after the results.", "structure": {"cell": {"a": 5.902, "c": 14.611}, "sites": [["Ba", "1a", 0, 0, 0], ["Ba", "1a", 0, 0, 0.4937], ["Ba", "1b", "1/3", "2/3", 0.1557], ["Ba", "1b", "1/3", "2/3", 0.8526], ["Ba", "1c", "2/3", "1/3", 0.3418], ["Ba", "1c", "2/3", "1/3", 0.6539], ["Y", "1a", 0, 0, 0.2472], ["Y", "1a", 0, 0, 0.751], ["Pt", "1b", "1/3", "2/3", 0.409], ["Ru", "1b", "1/3", "2/3", 0.5914], ["Ru", "1c", "2/3", "1/3", 0.0846], ["Ru", "1c", "2/3", "1/3", 0.9097], ["O", "3d", 0.1747, 0.8253, 0.3314], ["O", "3d", 0.1758, 0.8242, 0.6611], ["O", "3d", 0.4847, 0.5153, 0.5013], ["O", "3d", 0.5112, 0.4888, 0.9965], ["O", "3d", 0.8245, 0.1755, 0.1562], ["O", "3d", 0.824, 0.176, 0.8362]], "relaxed_in": "r²SCAN", "starting_structure": "a calculated one from the Materials Project"}, "values": {"sites": {"Ru1": {"isomer_shift_mm_per_s": 0.03, "quadrupole_coupling_mm_per_s": -0.01, "Vzz_1e21_V_per_m2": -0.184, "asymmetry": 0.19, "Vzz_axis": "along c", "contact_hyperfine_field_T": null}, "Ru2": {"isomer_shift_mm_per_s": -0.06, "quadrupole_coupling_mm_per_s": -0.67, "Vzz_1e21_V_per_m2": -8.7, "asymmetry": 0.02, "Vzz_axis": "along c", "contact_hyperfine_field_T": null}, "Ru3": {"isomer_shift_mm_per_s": -0.07, "quadrupole_coupling_mm_per_s": -0.85, "Vzz_1e21_V_per_m2": -10.9, "asymmetry": 0.12, "Vzz_axis": "along c", "contact_hyperfine_field_T": null}}, "mean_isomer_shift_mm_per_s": -0.03}, "ground_state": {"method": "r²SCAN", "program": "dft", "energy_above_hull_meV_per_atom": 3, "magnetic_order": "antiferromagnetic"}, "notes_on_the_results": {"notes": ["At Ru1 the calculation gives a contact hyperfine field of size 47.0 T.", "At Ru2 the calculation gives a contact hyperfine field of size 43.6 T.", "At Ru3 the calculation gives a contact hyperfine field of size 42.2 T.", "By Löwdin's projections, Ru1's d orbitals hold 6.02 electrons, and dxy + dx²−y² − (dxz + dyz)/2 − dz² is 0.00, with z along the axis of Vzz; Ru2's d orbitals hold 6.09 electrons, and dxy + dx²−y² − (dxz + dyz)/2 − dz² is −0.22, with z along the axis of Vzz; Ru3's d orbitals hold 6.11 electrons, and dxy + dx²−y² − (dxz + dyz)/2 − dz² is −0.27, with z along the axis of Vzz. These counts move charge from anions to cations, so they compare only between sites with like neighbours, and to about 0.03 electron. A positive imbalance makes Vzz more positive, but uneven p orbitals, which aren't counted, often outweigh it.", "The remaining notes are on the crystal's structure and ground state.", "Without a U, the gap in r²SCAN of a compound with moments on an open d shell can be several times too narrow."]}, "run_times": {"this_property": ["r²SCAN single point with electric field gradients (60 atoms, 72 k-points, spin-polarised): 6.8 min on 16 vCPUs (AMD EPYC).", "r²SCAN single point (60 atoms, 72 k-points, spin-polarised): 8.1 min on 16 vCPUs (AMD EPYC).", "Together these used 4.0 vCPU-hours."]}}